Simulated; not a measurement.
{"formula": "AlAs", "space_group": "F-43m", "property": "the gap and the moments in a hybrid functional", "method": {"name": "a hybrid functional, starting from the crystal as relaxed in r²SCAN", "program": "dft", "settings": {"hybrid": "PBE0"}, "run_in": "PBE0", "as_run": ["The DFT code calculated the crystal as relaxed in r²SCAN, with no atom moved, in PBE0, which has 25% exact exchange at every range, with the rest of exchange and correlation from PBE."], "in_general": "Bands and any moments are made self-consistent in the hybrid from the ground state's magnetic order, with atoms held and without spin–orbit coupling. The less a crystal screens, the more exact exchange it needs. In our tests against 125 nonmagnetic solids' measured gaps, HSE06 was mostly nearer where PBE0 gave under 5 eV, which averaged 0.5 too wide. PBE0 was nearer above. Beyond 6.5 eV both fell short. The DFT code gives the levels and the moments, and our own scripts find the band edges among them."}, "notes": ["The DFT code calculated the crystal as relaxed in r²SCAN, with no atom moved, in PBE0, which has 25% exact exchange at every range, with the rest of exchange and correlation from PBE."], "structure": {"cell": {"a": 5.678}, "sites": [["Al", "4a", 0, 0, 0], ["As", "4c", 0.25, 0.25, 0.25]], "relaxed_in": "r²SCAN", "starting_structure": "a measured one from the Crystallography Open Database"}, "values": {"band_gap_by_PBE0_in_eV": 2.75}, "notes_on_the_results": {"notes": ["Band gap (PBE0): 2.75 eV, indirect, from Γ to X. The least direct gap is 3.51 eV, at Γ. r²SCAN's own gap is 1.81 eV, and its least direct gap is 2.63 eV."]}, "run_times": {"this_calculation": ["PBE0 single point with band energies (2 atoms, 6×6×6 k-mesh, bands at 1 k-point): 4 s on 16 vCPUs (Intel Xeon)."]}}